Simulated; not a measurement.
{"formula": "CsFeVSe3", "space_group": "P2_1/m", "property": "band gap", "method": {"name": "HSE06, without phonons or spin–orbit coupling", "program": "dft", "known_error": "In our tests on 44 magnetic insulators of 3d metals, HSE06 missed the measured gap, mostly an edge of absorption, by 0.7 eV on average, and was usually too wide."}, "notes": ["The least direct gap is taken within one spin.", "HSE06 can open a false gap in a magnetic chalcogenide, pnictide or intermetallic compound of V, Cr, Fe, Co or Ni that is really a metal, or make a real gap far too wide: in one of our tests three times the measured one.", "Coordinates of k are in the reciprocal axes of the conventional cell.", "The remaining notes are on the crystal's structure and ground state.", "Without a U, r²SCAN can turn an insulating sulfide or selenide with moments into a metal, as r²SCAN did GaV₄S₈ in our tests, though most such metals had no gap in HSE06 either.", "r²SCAN can give a metal moments that are too large, or that the real one lacks, and can choose the wrong order."], "caution": "Some of these results are doubtful; see the notes after them.", "structure": {"cell": {"a": 9.251, "b": 3.787, "c": 10.156, "beta": 117.41}, "sites": [["Cs", "2e", 0.0117, 0.25, 0.2515], ["Fe", "2e", 0.5176, 0.25, 0.5992], ["V", "2e", 0.4754, 0.25, 0.1538], ["Se", "2e", 0.3477, 0.25, 0.8692], ["Se", "2e", 0.6678, 0.25, 0.4432], ["Se", "2e", 0.7213, 0.25, 0.8518]], "relaxed_in": "r²SCAN", "starting_structure": "a calculated one from the Open Quantum Materials Database"}, "values": {"band_gap_eV": 0.76, "gap_type": "between opposite spins", "valence_top_at": "Γ", "conduction_bottom_at": "Γ", "least_direct_gap_eV": 1.01, "least_direct_gap_at": "zone-boundary point k = (0, 0, 0.5)"}, "ground_state": {"method": "r²SCAN", "program": "dft", "energy_above_hull_meV_per_atom": 66, "band_gap_eV": 0.0, "magnetic_order": "ferrimagnetic"}, "notes_on_the_results": {"notes": ["The valence top is in the majority spin, and the conduction bottom in the other.", "HSE06's state is the lower of two that were found with the d or f orbitals filled differently, by 10 meV per atom.", "The structure was relaxed as a metal's, since r²SCAN leaves it no gap."]}, "run_times": {"this_property": ["HSE06 single point with band energies (12 atoms, 63 k-points, bands at 12 k-points, spin-polarised): 4.6 min on 16 vCPUs (Intel Xeon).", "HSE06 single point with band energies (12 atoms, 63 k-points, bands at 12 k-points, spin-polarised): 82 s on 32 vCPUs (AMD EPYC).", "PBEsol+U single point, 2 runs (12 atoms, 12 k-points, spin-polarised): 7 to 8 s each on 4 vCPUs (AMD EPYC).", "PBEsol+U search for the lowest filling of the orbitals (12 atoms, 12 k-points, spin-polarised, light settings): 1.8 min on 4 vCPUs (AMD EPYC).", "Together these used 2.1 vCPU-hours."]}}